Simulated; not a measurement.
{"formula": "Ba2YbWO6", "space_group": "P-1", "property": "magnetic ground state among collinear orders", "method": {"name": "r²SCAN+U (U = 3 eV on W)", "program": "dft", "known_error": "On oxides and halides with a U in our tests, it told rightly whether a magnet has a net moment or is an antiferromagnet in 158 of 184, missed measured ordered moments by 0.3 μB on average, and gave an order to 10 of 11 that really have none."}, "notes": ["The moments are spins alone, and a site's is that within a sphere whose radius is about 0.4 of its atom's shortest bond.", "The values with spin–orbit coupling rest on a further run, with no atom moved and the spins started along c. All the others leave it out.", "The polarisation is averaged over about 0.1 eV, and is negative since it favours the spin of the negative moments.", "The crystal's structure is within 0.1 Å of space group I4/m.", "r²SCAN binds trivalent Yb too weakly, by about 0.6 eV for each Yb atom beyond its usual error, and divalent YbCl₂ by 0.4, in our tests against measurement. It also puts Yb's filled 4f levels too high, which narrows the gap of a compound of divalent Yb or closes it."], "caution": "Some of these results are doubtful; see the notes after them.", "structure": {"cell": {"a": 5.897, "b": 5.95, "c": 5.935, "alpha": 59.85, "beta": 60.17, "gamma": 89.88}, "sites": [["Ba", "2i", 0.2492, 0.7489, 0.5017], ["Yb", "1a", 0, 0, 0], ["W", "1e", 0.5, 0.5, 0], ["O", "2i", 0.2559, 0.2736, 0.0044], ["O", "2i", 0.265, 0.271, 0.4687], ["O", "2i", 0.2816, 0.7461, 0.994]], "relaxed_in": "r²SCAN+U (U = 3 eV on W)", "starting_structure": "a calculated one from the Open Quantum Materials Database"}, "values": {"magnetic_order": "ferrimagnetic", "kind_of_order_is_decided_in_this_method": true, "net_moment_μB_per_formula_unit": 0.0, "site_moments_μB": {"Yb": 0.58, "W": -0.29}, "spin_polarisation_at_fermi_level_percent": -100, "whole_band_gap_of_the_insulating_spin_eV": 1.84, "with_spin_orbit": {"sizes_of_spin_moments_μB": {"Yb": 0.51, "W": 0.29}, "net_spin_moment_μB_per_formula_unit": 0.08}, "without_it_on_the_same_k_points": {"sizes_of_spin_moments_μB": {"Yb": 0.58, "W": 0.29}, "net_spin_moment_μB_per_formula_unit": 0.0}, "list_of_orders": [{"order": "the ground state's order (spins opposed in none of the W–W pairs at 5.90 Å, none at 5.94 Å, none of the Yb–Yb pairs at 5.90 Å, none at 5.94 Å and all of the W–Yb pairs at 4.19 Å)", "energy_meV_per_magnetic_atom": 0}, {"order": "spins opposed in all of the W–W pairs at 5.90 Å, 3/5 at 5.94 Å, all of the Yb–Yb pairs at 5.90 Å, 3/5 at 5.94 Å and 2/3 of the W–Yb pairs at 4.19 Å", "energy_meV_per_magnetic_atom": 12.9}, {"order": "spins opposed in none of the W–W pairs at 5.90 Å, 4/5 at 5.94 Å, none of the Yb–Yb pairs at 5.90 Å, 4/5 at 5.94 Å and 2/3 of the W–Yb pairs at 4.19 Å", "energy_meV_per_magnetic_atom": 37}]}, "ground_state": {"method": "r²SCAN+U", "program": "dft", "energy_above_hull_meV_per_atom": 0}, "notes_on_the_results": {"notes": ["By their coarse meshes of k-points, the list's energies can be several meV off.", "The lowest calculated mixture of competing phases rests on the fitted energy of W, with which that metal's compounds are usually off by 0.1 eV for each of its atoms, and seldom by over 0.3. Alloys and other metal-rich compounds of W are left out in r²SCAN+U, and one of them might lower the mixture.", "No state is clearly lower than this one, of those found from 11 collinear starts. The list's distances and energies, per Yb, are from rougher runs with fewer k-points, on the structure relaxed from parallel spins. Some spins of a parallel start turned over by themselves, so there is no relaxed parallel state to compare with. The list leaves out further states, from +35 up.", "The electrons with a U may settle in several states, and this is the lowest that a search found in this cell.", "It is a half-metal, with its gap in the spin of the positive moments.", "The crystal comes out as a metal with its U, which suits insulators: a U favours moments, and an order of charges or orbitals that would open a gap can be missed."]}}